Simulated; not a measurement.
{"formula": "Cs2Zn3O4", "space_group": "Ibam", "property": "effective masses", "method": {"name": "r²SCAN without spin–orbit coupling or phonons, as the bare bands' conductivity masses, averaged over each edge's carriers at 300 K", "program": "The DFT code and BoltzTraP2 26.3.1", "known_error": "We have no test on bands as narrow as its holes', whose masses depend strongly on the functional, and whose real carriers often hop as small polarons, while in our tests the electrons' masses of 12 semiconductors were 8% off HSE06's."}, "notes": ["A carrier's mass is the harmonic mean over directions.", "The distance to the next band is the least at one k-point, among the states within 0.1 eV of the edge.", "The remaining notes are on the crystal's structure and ground state.", "The gap in r²SCAN is typically 20 to 30% too narrow, by our tests."], "values": {"electron_mass_mₑ": 0.38, "electron_masses_by_direction_mₑ": {"along a": 0.37, "along c": 0.38, "along b": 0.39}, "electron_density_of_states_mass_mₑ": 0.37, "effective_density_of_conduction_states_at_300_K_per_cm3": 5.7e+18, "conduction_bottom_at": "Γ", "distance_to_the_next_conduction_band_eV": 1.73, "hole_mass_mₑ": 3.2, "hole_masses_by_direction_mₑ": {"along b": 2.6, "along a": 2.9, "along c": 4.9}, "hole_density_of_states_mass_mₑ": 5.1, "effective_density_of_valence_states_at_300_K_per_cm3": 2.9e+20, "valence_top_at": "Γ", "distance_to_the_next_valence_band_eV": 0.0}, "structure": {"cell": {"a": 5.231, "b": 9.681, "c": 12.172}, "sites": [["Cs", "8j", 0.2495, 0.3778, 0], ["Zn", "4a", 0, 0, 0.25], ["Zn", "8g", 0, 0.2913, 0.25], ["O", "16k", 0.2094, 0.1389, 0.1681]], "relaxed_in": "r²SCAN", "starting_structure": "a calculated one from the Open Quantum Materials Database"}, "ground_state": {"method": "r²SCAN", "program": "dft", "energy_above_hull_meV_per_atom": 0, "magnetic_order": "none"}, "run_times": {"this_property": ["r²SCAN single point with band energies, 6 runs (18 atoms, 45 k-points): from 4 s (bands at 38 k-points) to 37 s (bands at 263 k-points) on 16 vCPUs, summing to 1.9 min.", "BoltzTraP2, band interpolation and Boltzmann transport (18 atoms, 7 bands, 550 irreducible k-points): 19 s on 4 vCPUs (AMD EPYC).", "Together these used 32 vCPU-minutes."]}}